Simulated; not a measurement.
{"capacitor": "A film of wurtzite Al₀.₆₇Sc₀.₃₃N (0001), 8 cation planes thick, at the polar bulk's lattice, between V(001) electrodes", "model": "It's a periodic stack at 0 K, which starts as one domain with abrupt, coherent interfaces, though the search may move their outermost anions. One slab of the electrode joins the film's top to the next image's bottom, which shorts the capacitor. The cell's area is 82.9 Å², each plane has 9 of the film's cations, and the electrodes are strained onto it. The alloy is one ordered arrangement, with the same composition in every layer, and its rarer cations in zigzag chains of neighbours across the film, so its gap can differ from a random alloy's. Unless a change is named, the film starts stoichiometric, in whole bilayers. Polarisation is counted from the flat, layered form's, so it points to the metal-polar face.", "method": "Plane-wave PAW DFT in VASP 6.6.1 at 520 eV, with 3 irreducible k-points, Gaussian smearing of 0.15 eV and no spin. For each face the learned potential PET-MAD proposed structures, from a basin-hopping search of the registry and the outermost atoms' places, at one orientation of the electrode. Where it found several low ones, they were ranked by three DFT steps each, in a film of 6 cation planes whose middle was held as in the bulk. The whole stack's atoms and its third cell vector were then relaxed in r²SCAN+rVV10, with PET-MAD proposing the steps. Every other method is a single point on that structure. A barrier is the distance from the Fermi level to the film's band edge, extrapolated to its outermost cations along the straight line of the electrostatic potential at its middle's atoms, whose slope is the field. In a polar (001) fluorite that line is fitted with a tail from each face, which falls to 31% a plane, so its field is the one that the middle would have without the faces' distortions. r²SCAN+rVV10's edges are those of a crystal that repeats the film's middle, on a Γ-centred mesh and without spin–orbit coupling. Each other method's edges are those, moved by its difference from r²SCAN+rVV10 in the bulk. r²SCAN+rVV10, PBEsol, LDA and RPBE, whose gaps are too small, are each self-consistent in the whole stack. The values with HSE06's edges keep r²SCAN+rVV10's potential and Fermi level in the stack. The polarisation is the Berry phase of the crystal that repeats the middle, and the displacement field adds the electrons' response to the film's field, by PBEsol's optical permittivity. A layer's offset is null where it lacks a fifth or more of the bulk's anions. A contact is a pair within 1.2 times the sum of its covalent radii, and isn't a bond where anions lie between two metals.", "known_errors": "These ideal interfaces miss our marks against measured ones, which are rough, oxidised and full of defects. Our 52 barriers with HSE06's edges are a mean of 0.6 eV (28%) off, counting three that we couldn't calculate as wholly wrong, and their changes between electrodes 0.47 eV (94%), with 71% of signs right. In GaN the Fermi level always came out too near the valence band, by up to 1.2 eV. In our own tests, HSE06 in the whole stack differed from its edges alone by a mean of 0.15 eV, and by up to 0.7 (25%). An electrode twice as thick moved two stacks' barriers by up to 0.07 eV (3%), and Quantum ESPRESSO matched VASP's PBEsol barriers to a mean of 0.01 eV (under 1%). The barriers' changes on switching also miss our mark. Eight are a mean of 0.7 eV (130%) from measured ones, which is worse than guessing no change. SrRuO₃'s screening length on BaTiO₃ is 2.1 and 3.4 times two measured ones. An electrode twice as thick moved two stacks' changes by 0.05 eV (14 and 10%). Faces of nearly the same energy can have very different barriers, and the search can miss a lower one. Between HfO₂, Hf₀.₅Zr₀.₅O₂ and ZrO₂ on one electrode, beyond the usual shift between those films, 30% of the barriers differed by over 0.25 eV (14% of their mean), and the worst by 2.5 eV, which can reverse the change on switching. So such a difference may come from the face that was found, and not from the film or electrode.", "numerical_checks": "The relaxation took 11 DFT points, and left a largest force of 0.033 eV/Å. A single point with spin ended with moments of up to 1.18 µB, on V, and an energy 0.190 eV a cell lower. A finer k-mesh moves PBEsol's barriers by up to 0.002 eV (0.1% of its gap), and the voltage across the film from -0.729 to -0.725 V (by 1%). Spin moves r²SCAN+rVV10's barriers by up to 0.006 eV (0.2% of its gap), and the voltage across the film from -0.817 to -0.822 V (by 1%).", "doubts": ["The electrode is strained by up to 5.4%.", "Some of these results are doubtful; see the notes after them."], "the_film's_bulk": {"lattice": "stress-free", "atoms_in_its_cell": 12, "that_cell's_r²SCAN+rVV10_edges_A": [5.636, 5.657, 4.96], "angles_deg": [90.0, 90.0, 119.9], "gaps_eV": {"r²SCAN+rVV10": 3.28, "PBEsol": 2.8, "LDA": 2.75, "RPBE": 2.94, "TASK": 3.93, "HSE06": 4.2}, "the_polar_phase's_r²SCAN+rVV10_polarisation_across_the_film_uC_per_cm2": 106.3, "its_PBEsol_optical_permittivity": 5.7}, "the_electrodes": {"crystal": "bcc V", "face": "V(001)", "r²SCAN+rVV10_bulk_a_b_c_A": [2.979, 2.979, 2.979], "principal_strains_to_fit_the_film_percent": [-1.2, -5.4], "atomic_planes": 6, "atoms_in_its_first_plane": {"V": 10}}, "on_switching": {"about": "The downward state is the upward one inverted. Each polarity has its own lowest interfaces, so these include any change in their bonding or registry, which a real electrode may not follow. The effective screening length is ε₀ times the barrier's change over the displacement field's, and is negative where that bonding outweighs the imperfect screening.", "either_electrode": {"electron_barrier_with_the_polarisation_pointing_away_less_towards_it_eV": {"r²SCAN+rVV10": 0.82, "PBEsol": 0.73, "LDA": 0.73, "RPBE": 0.76, "the_methods_agree_in_sign": "yes", "PBEsol_on_a_finer_k-mesh": 0.72, "r²SCAN+rVV10_with_spin": 0.82}, "r²SCAN+rVV10_effective_screening_length_A": 0.036}}, "polarised_upwards": {"outcome": "It stays polar, with 96% of the bulk's polarisation across its middle.", "between_the_outermost_cation_planes_A": 17.28, "barriers_at_the_bottom_and_top_eV": {"HSE06's edges on r²SCAN+rVV10's line-up": {"for_electrons": [1.37, 0.55], "for_holes": [2.65, 3.47]}, "r²SCAN+rVV10": {"for_electrons": [1.03, 0.22], "for_holes": [2.08, 2.9]}, "PBEsol": {"for_electrons": [0.82, 0.09], "for_holes": [1.81, 2.54]}, "LDA": {"for_electrons": [0.79, 0.06], "for_holes": [1.79, 2.52]}, "RPBE": {"for_electrons": [0.92, 0.16], "for_holes": [1.85, 2.61]}, "PBEsol_on_a_finer_k-mesh": {"for_electrons": [0.82, 0.09], "for_holes": [1.81, 2.53]}, "r²SCAN+rVV10_with_spin": {"for_electrons": [1.03, 0.21], "for_holes": [2.08, 2.9]}}, "upward_field_in_the_film_MV_per_cm": {"r²SCAN+rVV10": -4.7, "PBEsol": -4.2, "LDA": -4.2, "RPBE": -4.4}, "r²SCAN+rVV10_in_the_middle": {"upward_polarisation_of_its_structure_at_no_field_uC_per_cm2": 101.6, "upward_displacement_field_uC_per_cm2": 99.2, "strain_across_the_film_percent": -0.2}, "r²SCAN+rVV10_cation_planes_from_the_bottom": {"height_A": [0.0, 2.48, 4.95, 7.42, 9.9, 12.38, 14.84, 17.28], "cations'_offset_above_their_layer's_anions_A": [0.99, 0.48, 0.48, 0.48, 0.48, 0.48, 0.47, -0.32], "that_offset_in_the_bulk_A": [0.5, 0.5, 0.5, 0.5, 0.5, 0.5, 0.5, 0.5], "states_at_the_Fermi_level_per_eV_and_cation": [0.055, 0.0053, 0.00072, 0.00027, 0.001, 0.0057, 0.033, 0.09], "cations'_mean_Bader_charge_e": [1.7, 2.23, 2.23, 2.23, 2.23, 2.23, 2.12, 1.3]}, "r²SCAN+rVV10_interfaces": {"bottom": {"outermost_cations_to_the_electrode's_first_plane_A": 2.32, "that_plane's_buckling_A": 0.4, "outermost_non-metals'_heights_beyond_those_cations_A": {"N": [0.15, 0.15, 0.51, 0.52, 0.56, 0.73, 2.02, 2.04, 2.23]}, "contacts_from_the_film_to_the_electrode": [{"pair": "N–V", "per_nm2": 26.5, "shortest_and_mean_A": [1.91, 2.05]}, {"pair": "Al–V", "per_nm2": 20.5, "shortest_and_mean_A": [2.62, 2.94]}, {"pair": "Sc–V", "per_nm2": 14.5, "shortest_and_mean_A": [2.71, 3.11]}], "this_face_has_reacted": "The electrode took 3 of the film's N in each cell, against 9 of its cations in a plane.", "Bader_charge_of_the_electrode's_nearer_half_e_per_nm2": 7.84, "outermost_non-metals'_mean_Bader_charges_e": {"N": -1.97}, "search": "PET-MAD relaxed 192 structures, and DFT tried 4. In J/m² over the chosen one they had 0.00, 0.08, 0.12, 0.10 in r²SCAN+rVV10, roughly, and 0.00, 0.09, 0.15, 0.20 on PET-MAD."}, "top": {"outermost_cations_to_the_electrode's_first_plane_A": 2.18, "that_plane's_buckling_A": 0.33, "outermost_non-metals'_heights_beyond_those_cations_A": {"N": [-0.54, -0.54, -0.46, -0.43, -0.4, -0.39, 1.84, 1.9, 1.93]}, "contacts_from_the_film_to_the_electrode": [{"pair": "N–V", "per_nm2": 24.1, "shortest_and_mean_A": [2.0, 2.17]}, {"pair": "Al–V", "per_nm2": 20.5, "shortest_and_mean_A": [2.58, 2.78]}, {"pair": "Sc–V", "per_nm2": 15.7, "shortest_and_mean_A": [2.73, 3.16]}], "this_face_has_reacted": "The electrode took 3 of the film's N in each cell, against 9 of its cations in a plane.", "Bader_charge_of_the_electrode's_nearer_half_e_per_nm2": 5.56, "outermost_non-metals'_mean_Bader_charges_e": {"N": -2.12}, "search": "PET-MAD relaxed 192 structures, and DFT tried 4. In J/m² over the chosen one they had 0.09, 0.00, 0.05, 0.07 in r²SCAN+rVV10, roughly, and -0.00, 0.00, 0.00, 0.06 on PET-MAD."}}, "r²SCAN+rVV10_structure": {"formula": "Sc24N72Al48V60", "cell_A": [[5.636, 0.0, 0.0], [-2.818, 14.715, 0.0], [0.047, -7.531, 29.683]], "only_these_atoms_are_printed": "those from 0.7 Å inside the outermost cations' planes to 3.7 Å outside", "atoms_x_y_z_A": "V 1.87 8.78 -2.48; V -1.03 11.30 -2.43; V 1.65 14.13 -2.42; V -0.92 8.32 -2.39; V 1.64 11.50 -2.36; V -1.16 14.66 -2.33; V 1.74 5.73 -2.31; V -0.92 5.03 -2.28; N 0.27 9.91 -2.23; V 1.36 2.80 -2.14; V 4.23 2.35 -2.08; N 2.94 4.09 -2.04; N 0.07 1.03 -2.02; N 1.78 12.88 -0.73; N 1.91 6.54 -0.56; N -0.97 7.97 -0.52; N -1.07 11.56 -0.51; N -0.89 14.58 -0.15; N 2.11 9.73 -0.15; Sc 0.01 9.79 -0.07; Al 2.72 1.58 -0.06; Sc 5.54 0.11 -0.03; Al 0.08 6.49 -0.03; Al -0.05 3.41 -0.02; Sc 2.77 4.64 0.00; Al 0.01 12.96 0.01; Al 2.90 8.02 0.08; Al 2.85 11.47 0.11; N 0.24 2.90 16.74; N -0.01 6.46 16.74; N 2.63 4.98 16.82; N 3.11 1.90 16.85; N 2.85 8.05 16.88; N 2.88 11.63 16.90; Sc 4.68 4.62 17.08; Sc 1.68 9.84 17.14; Al 1.76 6.57 17.29; Al 4.88 1.36 17.30; Al 1.95 3.32 17.31; Al -0.92 8.01 17.31; Al -0.86 11.75 17.32; Sc 2.01 0.18 17.34; Al 1.69 13.04 17.44; N 4.41 3.99 19.12; N 1.55 6.75 19.18; N 1.65 9.78 19.21; V 3.24 2.23 19.31; V 2.94 11.37 19.32; V 0.34 2.72 19.32; V 2.84 14.57 19.38; V 2.98 8.22 19.42; V 2.79 5.12 19.44; V 0.31 13.76 19.57; V 0.10 11.05 19.61; V 0.25 8.36 19.64; V 0.02 5.53 19.64; V 1.73 0.90 20.84"}}, "notes_on_the_results": {"doubts": ["In this stack, the bottom face reacted in the search and isn't abrupt, as the electrode took 3 of the film's N in each cell, against 9 of its cations in a plane.", "In this stack, the top face reacted in the search and isn't abrupt, as the electrode took 3 of the film's N in each cell, against 9 of its cations in a plane.", "In this stack, in r²SCAN+rVV10 a band edge at a face is within 0.3 eV of the Fermi level or past it, so carriers may spill into the film and screen it more than they would with the true gap."]}, "run_times": ["r²SCAN+rVV10 relaxation of the film's bulk crystal in VASP (12 atoms): 1,844 s on 32 vCPUs (AMD EPYC).", "r²SCAN+rVV10, PBEsol, LDA, RPBE, TASK band edges of the film's bulk crystal in VASP (12 atoms): 82 s on 32 vCPUs (Intel Xeon).", "HSE06 band edges of the film's bulk crystal in VASP (12 atoms): 927 s on 32 vCPUs (AMD EPYC).", "r²SCAN+rVV10 Berry phases and PBEsol optical permittivity of the film's bulk crystal in VASP (12 atoms): 672 s on 32 vCPUs (AMD EPYC).", "r²SCAN+rVV10 relaxation of an electrode's bulk crystal in VASP (2 atoms): 310 s on 16 vCPUs (AMD EPYC).", "search for an interface's structure with the learned potential PET-MAD, 2 runs (132 atoms): 572 to 630 s each on 32 vCPUs (Intel Xeon).", "first relaxation of a capacitor with the learned potential PET-MAD, 8 runs (168 to 204 atoms): 16 to 66 s each on 8 vCPUs (AMD EPYC).", "r²SCAN+rVV10 relaxation of a capacitor in VASP, with steps from PET-MAD, 9 runs (168 to 204 atoms): 3,840 to 10,091 s each on 32 vCPUs (AMD EPYC, Intel Xeon).", "r²SCAN+rVV10 single point of a capacitor in VASP, with Bader charges by critic2 (204 atoms): 2,430 s on 32 vCPUs (AMD EPYC).", "PBEsol, LDA, RPBE single points of a capacitor in VASP (204 atoms): 2,880 s on 32 vCPUs (AMD EPYC).", "PBEsol single point of a capacitor in VASP (204 atoms): 2,436 s on 32 vCPUs (AMD EPYC).", "r²SCAN+rVV10 single point of a capacitor with spin in VASP (204 atoms): 12,716 s on 32 vCPUs (AMD EPYC).", "single points of a capacitor in VASP, with no result: 4,163 s on 32 vCPUs (AMD EPYC).", "r²SCAN+rVV10 band edges and Berry phase of a crystal that repeats the film's middle in VASP (12 atoms): 86 s on 32 vCPUs (AMD EPYC)."]}